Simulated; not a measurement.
{"property": "adsorption energy", "adsorbate": "AlMe2Cl", "adsorbate_name": "chlorodimethylaluminium", "adsorbate_formula": "C2H6AlCl", "surface": "Ru(0001), with a quarter layer of O in hcp hollows (2×2)", "series": ["Adsorption of the methylaluminium chlorides on Ru(0001), with a quarter layer of O in hcp hollows (2×2), changing the number of Cl", "Adsorption of compounds of Al on Ru(0001), with a quarter layer of O in hcp hollows (2×2), changing the ligands", "Adsorption of AlMe2Cl on metals with adsorbed O, changing the metal, with its usual cover of O", "Adsorption of AlMe2Cl on the metals, nitrides and oxides that meet in selective deposition, changing the surface", "Adsorption of AlMe2Cl on Ru(0001), changing how the surface is ended"], "definition": "The energy of the slab with one adsorbate, less those of the relaxed clean slab and the free adsorbate, so that a negative one means binding. It has no zero-point, thermal or spin–orbit term.", "method": "Plane-wave PAW DFT, with a dipole correction and Gaussian smearing of 0.2 eV, extrapolated to none. r²SCAN+rVV10 relaxed the slabs at a cutoff of 570 eV with a shifted 2×2 mesh, and their energies are single points with a shifted 3×3 mesh. rev-vdW-DF2 and vdW-DF2 each relaxed the lowest structure and its references again, with no search of its own (so a looser form may be lower in it) and with the slab scaled to its own lattice, at 510 eV (570 for vdW-DF2). The free adsorbate is in a box, at Γ with 0.01 eV of smearing, relaxed from a conformer that the learned potential OrbMol chose. The DFT code's cutoffs are the middle of a smooth edge, and its single points have its search for lower electronic states. The slab's runs have no spin.", "slab": "The slab was cut from the bulk crystal, with 4 atomic layers. The lowest 2 are held at the bulk's places. Its cell has 64 Ru and 4 O, and one adsorbate on one side, which is 0.99 per nm².", "search": "The learned potential PET-MAD with D3 and another learned potential proposed poses from 240 starts and 48 further moves. DFT took a few steps in 10 trials, and went on to relax 3. The search was for the whole molecule, and didn't look for its reactions, whose products may lie much lower. Starts were put in contact, so a barrier may lie between the gas and a structure here.", "known_errors": "This sort of face wasn't checked against measurements. On others r²SCAN+rVV10 mostly bound small adsorbates too strongly, with mean errors of 23% for atoms, radicals and CO on bare metals, 31% for other molecules there and 41% on bare conducting compounds. Against the RPA on its own structures, on Cu, Ru, Mo and TiN, r²SCAN+rVV10 bound molecules more strongly by 0.42 eV on average (44%, in 38 cases), and atoms and radicals by 0.45 eV (12%, in 17). rev-vdW-DF2 did so by 21% and 13%. In 70 random cases, two searches that were at least as thorough as this one differed by over 0.05 eV in five (by up to 1.2 eV, or about 50%), and in a sixth only one of them found a minimum with the molecule whole. So a lower structure is missed in a few per cent or more. In 25 cases, 1.3 to 2 times the area moved the energy by 0.02 eV on average (1%), and 0.19 at most. On ten metallic faces two more held layers moved CO's and O's energies by 0.06 eV on average (2%), and by 0.13 at most.", "notes": ["The energies count from a single molecule, but its vapour can be largely dimers or larger clusters, from which it would bind less strongly."], "adsorption_energy_eV": {"r²SCAN+rVV10": -2.34, "rev-vdW-DF2": -2.03, "vdW-DF2": -1.75}, "agreement": "The 3 functionals agree on the sign. They span 0.59 eV, or 25% of r²SCAN+rVV10's value.", "the_same_from_half_of_[AlMe2Cl]2_eV": {"r²SCAN+rVV10": -1.62, "rev-vdW-DF2": -1.39, "vdW-DF2": -1.23}, "log10_of_the_desorption_rate_per_s": {"about": "Only an estimate, which takes the binding energy for the barrier. Its prefactor of 1e16 per second is assumed, and could be off by two or three powers of ten. Each 0.1 eV of error in the energy is about another, and r²SCAN+rVV10 mostly binds too strongly, so the true rate is probably higher, and may lie outside the range. A reaction may come first.", "150 °C": {"r²SCAN+rVV10": -12, "range_over_the_functionals": [-12, -5]}, "300 °C": {"r²SCAN+rVV10": -5, "range_over_the_functionals": [-5, 1]}}, "in_r²SCAN+rVV10": {"geometry": {"about": "A bond here is a distance within 0.4 Å of the sum of two covalent radii, or 0.3 Å with H.", "binding": "Its Cl is bonded to 1 Ru of the surface; its Al is bonded to 1 O of the surface.", "bonds_to_the_surface": {"adsorbate Cl (which had bonds to 1 Al) to surface Ru": {"ang": [2.45], "bond_index_ICOBI": [0.32]}, "adsorbate Al (which had bonds to 2 C and 1 Cl) to surface O (which had bonds to 3 Ru)": {"ang": [1.84], "bond_index_ICOBI": [0.51]}}, "height_of_its_lowest_Cl_over_the_outermost_O_ang": 1.24, "its_most_changed_bonds_free_and_adsorbed_ang": {"Al–Cl": [[2.112, 2.339]], "Al–C": [[1.937, 1.948], [1.937, 1.948]]}, "angles_free_and_adsorbed_deg": {"at its bonded Al": [[116.4, 116.5, 127.1], [107.0, 107.3, 127.2]]}, "largest_move_in_the_slab_but_for_H_ang": {"O": 0.13}, "shortest_distance_to_its_periodic_images_ang": 5.67}, "parts_of_the_energy_eV": {"straining_the_slab": 0.18, "straining_the_adsorbate": 0.7, "between_its_periodic_images_without_the_slab": -0.02, "joining_the_two_in_those_shapes": -3.2}, "rVV10's_term_within_the_whole_eV": -0.5, "bader_charges_e": {"net_on_the_adsorbate's_atoms": 0.2, "at_its_closest_bonds_before_and_after": {"adsorbate Cl (which had bonds to 1 Al)": [-0.85, -0.69], "surface Ru": [-0.01, 0.12], "adsorbate Al (which had bonds to 2 C and 1 Cl)": [2.36, 2.42], "surface O (which had bonds to 3 Ru)": [-0.93, -1.25]}}, "dipole_of_the_free_adsorbate_debye": 2.09, "work_function_clean_and_covered_eV": [5.29, 5.29], "d_band_centre_of_the_clean_site_from_the_fermi_level_eV": {"Ru": -1.64}, "other_relaxed_structures": [{"binding": "Its Al is bonded to 1 O of the surface; 1 of its H is bonded to 1 Ru of the surface; its Cl is bonded to 1 Ru of the surface; 1 of its C is bonded to 1 Ru of the surface.", "closest_bonds": ["adsorbate Al (which had bonds to 2 C and 1 Cl) to surface O (which had bonds to 3 Ru), 1.82 Å", "adsorbate H (which had bonds to 1 C) to surface Ru, 1.95 Å"], "energy_from_the_same_zero_eV": -1.91}], "structure": {"about": "In Å, from the slab's nearest atom, with z along the outward normal.", "cell_ang": [[10.788, 0.0, 0.0], [-5.394, 9.343, 0.0], [0.0, 0.0, 28.0]], "adsorbate": ["Al 0.56 0.33 1.73", "C -0.66 1.65 2.49", "H -0.67 2.58 1.92", "H -0.40 1.90 3.52", "H -1.69 1.27 2.50", "C 1.09 -1.37 2.51", "H 0.24 -2.07 2.55", "H 1.46 -1.26 3.53", "H 1.88 -1.86 1.93", "Cl 2.52 1.46 1.14"], "nearest_atoms_of_the_slab": ["O 0.00 0.00 0.00", "Ru 2.63 1.53 -1.31", "Ru -0.06 1.63 -1.29", "Ru 1.39 -0.86 -1.29", "O 2.65 4.66 -0.14", "O 5.36 -0.03 -0.15", "Ru -1.31 3.83 -1.26", "Ru 2.65 -3.04 -1.26", "O -2.73 4.66 -0.13", "Ru 1.22 3.84 -1.26", "Ru 3.93 -0.85 -1.26", "Ru 4.09 3.83 -1.26", "Ru 5.36 1.63 -1.26", "Ru -1.46 -0.84 -1.25"]}}, "as_the_other_functionals_relaxed_it": {"rev-vdW-DF2": {"lattice_longer_by_percent": 0.5, "bond_from_its_Cl_to_Ru_ang": 2.45}, "vdW-DF2": {"lattice_longer_by_percent": 3.6, "binding": "Its Al is bonded to 1 O of the surface; its Cl is bonded to 1 Ru of the surface.", "bond_from_its_Al_to_O_ang": 1.87}}, "orbital_levels_from_the_vacuum_eV": {"about": "An empty level within 1.2 eV of the vacuum is left out.", "r²SCAN+rVV10": {"free_adsorbate": {"highest_filled": -6.88}}}, "runs_below": "They are those on the slab with its adsorbate, and any that ran out of memory. The references' had like inputs, and are left out with their warnings. The first steps were stopped after six on purpose, which the DFT code can call a failure.", "run_times": ["relaxations with a learned potential, and not DFT (78 atoms): 32 s on one shared H100.", "search for poses with the learned potential PET-MAD-S 1.6.0 and D3 (78 atoms): 662 s on 16 vCPUs (AMD EPYC).", "r²SCAN+rVV10 first steps from several poses in the DFT code, 3 runs (78 atoms): 691 to 1,849 s each on 8 vCPUs (AMD EPYC, Intel Xeon).", "r²SCAN+rVV10 relaxation, 2 runs (78 atoms): 86 to 608 s each on 8 vCPUs (AMD EPYC, Intel Xeon).", "r²SCAN+rVV10 single point, 2 runs (78 atoms): 384 to 601 s each on 8 vCPUs (AMD EPYC).", "rev-vdW-DF2 relaxation (78 atoms): 163 s on 8 vCPUs (AMD EPYC).", "rev-vdW-DF2 single point (78 atoms): 108 s on 8 vCPUs (AMD EPYC).", "vdW-DF2 relaxation (78 atoms): 445 s on 8 vCPUs (AMD EPYC).", "vdW-DF2 single point (78 atoms): 116 s on 8 vCPUs (AMD EPYC).", "run in the DFT code that needed more memory: 62 s on 8 vCPUs (AMD EPYC)."]}